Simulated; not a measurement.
{"formula": "Rb3Ag2HgF9", "space_group": "P-3m1", "property": "band gap", "method": {"name": "HSE06, without phonons or spin–orbit coupling", "program": "dft", "known_error": "We have no test on such magnets, and in our tests on 44 magnetic insulators of 3d metals HSE06 missed the measured gap by 0.7 eV on average."}, "notes": ["Whether the gap is direct is judged in the zone of the magnetic cell, which is twice as large as the crystal's primitive cell and folds its bands.", "HSE06 with spin–orbit coupling isn't set up here for magnets.", "Spin–orbit coupling, which is left out, may change this gap.", "The remaining notes are on the crystal's structure and ground state.", "Without a U, r²SCAN can turn an insulating oxide or halide with moments into a metal.", "r²SCAN can give a metal moments that are too large, or that the real one lacks, and can choose the wrong order."], "caution": "The crystal's structure or ground state is in some doubt; see the notes after the results.", "values": {"band_gap_eV": 0.15, "gap_type": "indirect", "least_direct_gap_eV": 0.34, "band_gap_with_spin_orbit_eV": null, "sizes_of_the_largest_moments_within_atomic_spheres_μB": {"Ag": 0.53, "F": 0.16}}, "structure": {"cell": {"a": 6.239, "c": 7.662}, "sites": [["Rb", "1a", 0, 0, 0], ["Rb", "2d", "1/3", "2/3", 0.332], ["Ag", "2d", "1/3", "2/3", 0.8408], ["Hg", "1b", 0, 0, 0.5], ["F", "3e", 0.5, 0, 0], ["F", "6i", 0.1686, 0.8314, 0.6729]], "relaxed_in": "r²SCAN", "starting_structure": "a calculated one from the Alexandria database"}, "ground_state": {"method": "r²SCAN", "program": "dft", "energy_above_hull_meV_per_atom": 13, "band_gap_eV": 0.0, "band_gap_with_spin_orbit_eV": 0.0, "magnetic_order": "antiferromagnetic"}, "notes_on_the_results": {"notes": ["The remaining notes are on the crystal's structure and ground state.", "In its magnetic order, a distortion strains the crystal by up to 0.8% and shifts atoms by up to 0.03 Å, which is averaged out in the structure that is given."]}, "run_times": {"this_property": ["HSE06 single point with band energies, 4 runs (30 atoms, 32 k-points, spin-polarised): from 2.8 min (bands at 5 k-points) to 5.5 min (bands at 8 k-points) on 32 vCPUs (Intel Xeon), summing to 16 min.", "PBEsol+U single point, 6 runs (30 atoms, 8 k-points, spin-polarised): 31 to 40 s each on 4 vCPUs (Intel Xeon), summing to 3.5 min.", "PBEsol+U search for the lowest filling of the orbitals (30 atoms, 8 k-points, spin-polarised, light settings): 9.5 min on 4 vCPUs (Intel Xeon).", "Together these used 9.3 vCPU-hours."]}}